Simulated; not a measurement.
{"formula": "GaNbF6", "space_group": "P312", "property": "effective masses", "method": {"name": "r²SCAN without spin–orbit coupling or phonons, as the bare bands' conductivity masses, averaged over each edge's carriers at 300 K", "program": "The DFT code and BoltzTraP2 26.3.1"}, "notes": ["A carrier's mass is the harmonic mean over directions.", "The distance to the next band is the least at one k-point, among the states within 0.1 eV of the edge.", "The remaining notes are on the crystal's structure and ground state.", "The gap of a halide in r²SCAN is typically 25 to 35% too narrow, by our tests."], "caution": "Some of these results are doubtful; see the notes after them.", "values": {"electron_mass_mₑ": 11, "electron_masses_by_direction_mₑ": {"in the ab plane": 15, "along c": 7.1}, "electron_density_of_states_mass_mₑ": 16, "effective_density_of_conduction_states_at_300_K_per_cm3": 1.6e+21, "conduction_bottom_at": "L", "distance_to_the_next_conduction_band_eV": 0.01, "hole_mass_mₑ": 1.8, "hole_masses_by_direction_mₑ": {"in the ab plane": 2.5, "along c": 1.2}, "hole_density_of_states_mass_mₑ": 1.8, "effective_density_of_valence_states_at_300_K_per_cm3": 5.9e+19, "valence_top_at": "A", "distance_to_the_next_valence_band_eV": 2.63}, "structure": {"cell": {"a": 5.3, "c": 5.81}, "sites": [["Ga", "1a", 0, 0, 0], ["Nb", "1d", "1/3", "2/3", 0.5], ["F", "6l", 0.0415, 0.3747, 0.3079]], "relaxed_in": "r²SCAN", "starting_structure": "a calculated one from the Alexandria database"}, "ground_state": {"method": "r²SCAN", "program": "dft", "energy_above_hull_meV_per_atom": 75, "magnetic_order": "none"}, "notes_on_the_results": {"on_the_method": {"known_error": "We have no test on bands as narrow as its electrons', whose masses depend strongly on the functional, and whose real carriers often hop as small polarons, while in our tests the holes' masses of nine semiconductors were 13% off HSE06's."}}, "run_times": {"this_property": ["r²SCAN single point with band energies, 2 runs (8 atoms, 81 k-points): 8 s (bands at 34 k-points) and 10 s (bands at 55 k-points) on 4 vCPUs (AMD EPYC).", "r²SCAN single point with band energies, 3 runs (8 atoms, 81 k-points): from 11 s (bands at 320 k-points) to 14 s (bands at 239 k-points) on 16 vCPUs (AMD EPYC), summing to 38 s.", "BoltzTraP2, band interpolation and Boltzmann transport (8 atoms, 4 bands, 288 irreducible k-points): 6 s on 4 vCPUs (Intel Xeon).", "Together these used 12 vCPU-minutes."]}}